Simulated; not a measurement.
{"formula": "Na3B3O4(OH)4", "space_group": "Cc", "property": "band gap", "method": {"name": "HSE06, without phonons or spin–orbit coupling, but for the values that name the coupling", "program": "dft"}, "notes": ["HSE06's band edges were sought on its k-mesh, at points where the ground state's bands lie at or near their edges, and where its own levels pointed to a narrower gap. So a place that symmetry doesn't fix is usually taken from those bands, and is only rough.", "Coordinates of k are in the reciprocal axes of the conventional cell."], "values": {"band_gap_eV": 6.67, "gap_type": "indirect", "valence_top_at": "near k = (0, 0.39, 0)", "conduction_bottom_at": "Γ", "least_direct_gap_eV": 6.71, "least_direct_gap_at": "Γ", "band_gap_with_spin_orbit_eV": 6.67}, "structure": {"cell": {"a": 12.804, "b": 7.696, "c": 6.932, "beta": 98.44}, "sites": [["Na", "4a", 0, 0.0122, 0], ["Na", "4a", 0.09, 0.4079, 0.4232], ["Na", "4a", 0.3447, 0.0905, 0.5342], ["H", "4a", 0.0459, 0.2728, 0.8571], ["H", "4a", 0.1473, 0.0405, 0.3159], ["H", "4a", 0.206, 0.2256, 0.8372], ["H", "4a", 0.3812, 0.2492, 0.8915], ["B", "4a", 0.1977, 0.2181, 0.1355], ["B", "4a", 0.2868, 0.4874, 0.6909], ["B", "4a", 0.3973, 0.2387, 0.1906], ["O", "4a", 0.1187, 0.1465, 0.2502], ["O", "4a", 0.1616, 0.1682, 0.9273], ["O", "4a", 0.1956, 0.4109, 0.1528], ["O", "4a", 0.2811, 0.3139, 0.7], ["O", "4a", 0.3003, 0.1469, 0.2062], ["O", "4a", 0.3846, 0.4294, 0.2186], ["O", "4a", 0.4352, 0.2119, 1.0004], ["O", "4a", 0.4769, 0.1684, 0.3455]], "relaxed_in": "r²SCAN", "starting_structure": "a measured one from the Crystallography Open Database"}, "ground_state": {"method": "r²SCAN", "program": "dft", "energy_above_hull_meV_per_atom": 1, "band_gap_eV": 5.48, "magnetic_order": "none"}, "notes_on_the_results": {"notes": ["Spin–orbit coupling doesn't change the gap in r²SCAN on this structure, and so is taken not to change HSE06's."], "on_the_method": {"known_error": "In our tests on 19 crystals other than halides to which it gave over 6 eV, HSE06 missed the measured gap, mostly an edge of absorption, by 0.65 eV on average, and was usually too narrow."}}, "run_times": {"this_property": ["HSE06 single point with band energies (36 atoms, 18 k-points, bands at 5 k-points): 41 s on 16 vCPUs (AMD EPYC).", "r²SCAN+SOC single point with band energies (36 atoms, 30 k-points, with a search for the band edges over many further k-points): 79 s on 16 vCPUs (AMD EPYC).", "Together these used 32 vCPU-minutes.", "Of these, the runs added for a study of the band edges with spin–orbit coupling (methods run: r²SCAN+SOC) used 21 vCPU-minutes.", "A calculation may also rest on runs that weren't added for it."]}}